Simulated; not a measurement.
{"formula": "Yb2Te5O13", "space_group": "P-1", "property": "effective masses", "method": {"name": "r²SCAN+rVV10 without spin–orbit coupling or phonons, as the bare bands' conductivity masses, averaged over each edge's carriers at 300 K", "program": "The DFT code and BoltzTraP2 26.3.1"}, "notes": ["A carrier's mass is the harmonic mean over directions.", "The distance to the next band is the least at one k-point, among the states within 0.1 eV of the edge.", "Spin–orbit coupling on its heavy atoms can change the masses markedly.", "The moments are held in their order, which a real crystal may have lost at 300 K. Another order, even of nearly the same energy, can halve or double a heavy mass.", "Values are capped at 50 mₑ. A heavier mass is only rough, and the interpolation's noise can make it far too light.", "Coordinates of k are in the reciprocal axes of the conventional cell.", "The remaining notes are on the crystal's structure and ground state.", "r²SCAN binds trivalent Yb too weakly, by about 0.6 eV for each Yb atom beyond its usual error, and divalent YbCl₂ by 0.4, in our tests against measurement. It also puts Yb's filled 4f levels too high, which narrows the gap of a compound of divalent Yb or closes it.", "Beside the open 4f shell of trivalent Ce, Eu or Yb, the gap in r²SCAN+rVV10 usually opens at the 4f levels, and was 4 to 8 times too narrow in our tests on five oxides.", "r²SCAN+rVV10 can choose the wrong magnetic order, or give one to a crystal that really has none."], "caution": "Some of these results are doubtful; see the notes after them.", "structure": {"cell": {"a": 6.854, "b": 8.581, "c": 10.42, "alpha": 88.43, "beta": 86.63, "gamma": 74.73}, "sites": [["Yb", "2i", 0.0005, 0.2603, 0.2614], ["Yb", "2i", 0.4486, 0.4709, 0.3195], ["Te", "2i", 0.1271, 0.3494, 0.6047], ["Te", "2i", 0.1573, 0.804, 0.1348], ["Te", "2i", 0.2728, 0.396, 0.9811], ["Te", "2i", 0.2912, 0.8804, 0.4706], ["Te", "2i", 0.4362, 0.905, 0.8027], ["O", "2i", 0.0426, 0.3515, 0.0648], ["O", "2i", 0.0578, 0.8215, 0.5362], ["O", "2i", 0.0626, 0.2696, 0.7802], ["O", "2i", 0.0624, 0.0162, 0.1915], ["O", "2i", 0.1272, 0.4924, 0.3981], ["O", "2i", 0.2337, 0.4995, 0.6845], ["O", "2i", 0.3137, 0.7351, 0.7905], ["O", "2i", 0.3275, 0.2241, 0.2782], ["O", "2i", 0.3367, 0.7391, 0.2678], ["O", "2i", 0.3369, 0.5132, 0.1154], ["O", "2i", 0.3448, 0.9847, 0.6228], ["O", "2i", 0.4588, 0.1921, 0.0171], ["O", "2i", 0.4676, 0.6724, 0.4981]], "relaxed_in": "r²SCAN+rVV10", "starting_structure": "a measured one from the Crystallography Open Database"}, "values": {"electron_mass_mₑ": "over 50", "electron_masses_by_direction_mₑ": {"at 4° from a": "over 50", "at 9° from the normal to the ac plane": "over 50", "at 9° from the normal to the ab plane": "over 50"}, "electron_mass_within_layers_mₑ": "over 50", "electron_density_of_states_mass_mₑ": 23, "effective_density_of_conduction_states_at_300_K_per_cm3": 2.8e+21, "conduction_bottom_at": "zone-boundary point k = (0.5, 0.5, 0.5)", "distance_to_the_next_conduction_band_of_its_spin_eV": 0.32, "hole_mass_mₑ": 3.9, "hole_masses_by_direction_mₑ": {"at 10° from [101]": 2.1, "at 18° from b": 5.2, "at 24° from the normal to the bc plane": 8.6}, "hole_mass_within_layers_mₑ": 5.0, "hole_density_of_states_mass_mₑ": 4.8, "effective_density_of_valence_states_at_300_K_per_cm3": 2.7e+20, "valence_top_at": "near k = (0.38, −0.09, 0.16)", "distance_to_the_next_valence_band_of_its_spin_eV": 0.06}, "ground_state": {"method": "r²SCAN+rVV10", "program": "dft", "energy_above_hull_meV_per_atom": 1, "magnetic_order": "antiferromagnetic", "kind_of_order_is_decided_in_this_method": false}, "notes_on_the_results": {"notes": ["The conduction band comes within 0.02 eV of its bottom at a point near k = (0.38, −0.09, 0.16) too.", "Electrons, whose edge lies at the zone-boundary point k = (0.5, 0.5, 0.5): 860 mₑ at 4° from a, 2900 at 9° from the normal to the ac plane and 3500 at 9° from the normal to the ab plane, with a harmonic mean of 1700. Within the layers the mass runs from 870 mₑ at 2° from a to 2900 at 2° from the normal to the ac plane, with a harmonic mean of 1300. Their band comes within 0.02 eV of that edge at a point near k = (0.38, −0.09, 0.16), where the gap counts as direct. Their density-of-states mass, with all bands and valleys, is 23.1 mₑ. At the edge's own wavevector, the next band of its spin lies 0.33 eV higher. Among the states within 0.1 eV of the edge, that vertical distance falls to about 0.32 eV.", "The remaining notes are on the crystal's structure and ground state.", "The magnetic order is undecided, since the lowest states are too close to rank with confidence.", "The ground state's band edges weren't searched for again with spin–orbit coupling, so its gap with that may be too wide."], "on_the_method": {"known_error": "We have no test on magnets or on bands as narrow as its electrons' and holes', whose masses depend strongly on the functional, and whose real carriers often hop as small polarons."}}, "run_times": {"this_property": ["r²SCAN+rVV10 single point with band energies, 9 runs (40 atoms, 72 k-points, spin-polarised): from 2.3 min (bands at 1 k-point) to 6.8 min (bands at 145 k-points) on 16 vCPUs (AMD EPYC), summing to 44 min.", "BoltzTraP2, band interpolation and Boltzmann transport (40 atoms, 20 bands, 403 irreducible k-points): 9 s on 4 vCPUs (AMD EPYC).", "Together these used 12 vCPU-hours."]}}